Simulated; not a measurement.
{"formula": "CaSe", "space_group": "Fm-3m", "property": "the elastic constants, and the bulk, shear and Young's moduli, in a hybrid", "method": {"name": "small strains in a hybrid, starting from the crystal as relaxed in PBE0", "program": "dft", "run_in": "PBE0", "as_run": ["The DFT code strained the relaxed crystal in PBE0. Its stresses are corrected for a coarse k-mesh by runs of r²SCAN."], "in_general": "The crystal is strained slightly along each independent direction, in the hybrid that relaxed it and its own magnetic order. Each cell's atoms are relaxed on a coarse k-mesh, and r²SCAN's change of stress on a fine one corrects for that, except in a magnetic or correlated insulator, or where a strain nearly closes r²SCAN's gap. The moduli are Hill's means at 0 K. The DFT code relaxes the crystal and each strained cell's atoms, and gives the stresses. Our own scripts combine them and fit the constants."}, "notes": ["The DFT code strained the relaxed crystal in PBE0. Its stresses are corrected for a coarse k-mesh by runs of r²SCAN."], "structure": {"cell": {"a": 5.945}, "sites": [["Ca", "4a", 0, 0, 0], ["Se", "4b", 0.5, 0.5, 0.5]], "relaxed_in": "PBE0", "starting_structure": "a measured one from the Crystallography Open Database"}, "values": {"bulk_modulus_in_GPa": 51, "shear_modulus_in_GPa": 35, "Young's_modulus_in_GPa": 85}, "notes_on_the_results": {"notes": ["Elastic constants in GPa (atoms relaxed under strains of about 1%): C₁₁ = 111, C₁₂ = 20.1, C₄₄ = 29.0.", "A polycrystal, by Hill's mean: bulk modulus 50.5 GPa, shear modulus 34.8 GPa, Young's modulus 85.0 GPa, Poisson's ratio 0.22.", "Held at the hybrid's lattice and not its own, and with its atoms relaxed, r²SCAN gives a bulk modulus of 51.0 GPa and a shear modulus of 35.7 GPa."]}, "run_times": {"this_calculation": ["r²SCAN relaxation in a fixed cell for the elastic constants, 3 runs (2 atoms, 7×7×7 k-mesh, 1 step): 1 to 2 s each on 4 vCPUs (AMD EPYC), summing to 5 s.", "PBE0 relaxation in a fixed cell for the elastic constants, 2 runs (2 atoms, 5×5×5 k-mesh, 1 step): 5 s each on 16 vCPUs (AMD EPYC).", "r²SCAN single point for the elastic constants, 4 runs (2 atoms): from 1 s (5×5×5 k-mesh) to 1 s (7×7×7 k-mesh) on 4 vCPUs (AMD EPYC), summing to 4 s.", "Together these used 3.3 vCPU-minutes."]}}